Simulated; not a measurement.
{"molecule": "AlMe(NHMe)", "what": "The cross section and rate for the ionisation of methyl(methylamido)aluminium by electrons, with its polarisability, in the gas", "formula": "C2H7AlN", "ligands": {"Me": "methyl", "NHMe": "methylamido"}, "about": "Each species is calculated as one molecule in vacuum, in its lowest form found. Molecules are chosen to fill series, and some have never been made.", "series": ["The ions of MMe(NHMe), in the gas", "The ions of Al(NHMe)X, in the gas", "The ions of AlMeX, in the gas", "The ions of AlMeₙ(NHMe), in the gas"], "method": {"structure": "The lowest form found of the neutral, a doublet, from starts that the learned potential OrbMol-v2 proposed. It was relaxed in ωB97X-D3(BJ), in PySCF.", "cross_section": "The binary-encounter-Bethe (BEB) model of Kim and Rudd (Phys. Rev. A 50, 3954), a formula with no fitted constant, on the binding and kinetic energies of Hartree–Fock orbitals from PySCF 2.15.1. Those are in def2-TZVP. The level with the largest share (97%) of the orbital that ωB97X-D3(BJ)'s ion lacks is moved to ωB97M-V's vertical ionisation energy, as is any that lies above that, and the others keep Hartree–Fock's energies, which are often too deep. The rates depend strongly on those levels, so they're rougher than the peak. It's the total over all the ions that a collision gives, but leaves out excitation followed by autoionisation. Orbitals of like energies are listed together. Atoms beyond Ne have that basis uncontracted, and SBKJC core potentials, after Huo and Kim (Chem. Phys. Lett. 319, 576). Ionisation from those cores is left out.", "on_G₀W₀'s_levels": "The same sum, on ωB97X-D3(BJ)'s orbitals in that basis, with their binding energies from PySCF's G₀W₀ (density-fitted, by analytic continuation), and with no level moved. Each estimates a band of the photoelectron spectrum, without spin–orbit coupling, though beyond about 20 eV a real band often breaks up into satellites. Levels that DFT puts deeper than 40 eV only keep DFT's energies, and are marked so. A level's make-up is Löwdin's, in the free atoms' orbitals. Each spin has levels of its own, which only roughly stand for the ion's multiplets.", "dipole_and_polarisability": "ωB97M-V without its VV10 term, in PySCF, with all electrons in x2c-TZVPPall and diffuse functions. The polarisability is the electronic part alone, from the dipole in small static fields."}, "checks_against_measurements": ["On 13 measured peak cross sections of main-group molecules (etchants, CO2 and halides of Si, Ga, Ge and Sn), BEB on Hartree–Fock's levels is off by a mean of 1.54 Å² (20.6%), and it misses the limits that were set beforehand (20% in values, 50% in their differences, and 85% of those with the right sign). Its mean signed error is -9.8%, and its largest is 3.71 Å². Its differences between related molecules are 38% off, and 10 of the 11 that are clearly not zero have the right sign. On those 13, BEB on G₀W₀'s levels is off by 22.7%, and misses the limits too. On 7 more (alcohols, oxides of nitrogen and C2H2), which are too few to judge, the two are off by 12.5% and 20.6%, or 16.1% and 19.5% with a rough value for SiMe4.", "The rates, and the cross sections away from the peak, aren't checked.", "On 240 measured photoelectron bands up to 20 eV, of 50 small closed-shell molecules with no metal (matched in order), G₀W₀ is off by a mean of 0.24 eV (1.6%) and at most 1.0 eV, which passes the limit of 3% that was set beforehand. On 58 measured first bands of closed shells, many with heavy atoms, G₀W₀ is off by a mean of 0.15 eV (1.3%) and at most 0.5 eV, which passes the limit of 3% that was set beforehand. Radicals' aren't checked.", "On 16 measured polarisabilities (of hydrides, halides, three metallocenes and OsO4), ωB97M-V is off by a mean of 0.31 Å³ (3.6%), which passes the limit of 6% that was set beforehand, as do its trends. It had no case like this one, so this counts as unchecked."], "vertical_ionisation_energy_eV": {"ωB97M-V": 7.04, "PBE0-D3(BJ)": 7.25, "r²SCAN-D4": 7.28, "B2GP-PLYP-D3(BJ)": 7.14, "CCSD(T)": 7.18}, "Hartree–Fock_orbitals_[binding_eV,kinetic_eV,electrons]": [[7.8, 14.6, 1, "moved to the ionisation energy"], [9.9, 37.8, 2], [11.2, 26.3, 1], [12.0, 28.7, 1], [13.7, 29.4, 2], [14.6, 25.2, 4], [15.5, 36.1, 2], [15.7, 26.6, 2], [17.5, 30.2, 2], [24.0, 38.1, 2], [24.8, 32.0, 2], [31.0, 47.0, 2], [305.2, 435.9, 4], [422.3, 601.9, 2]], "BEB_cross_section_Å²": {"8 eV": 0.232, "10 eV": 0.717, "12 eV": 1.39, "15 eV": 2.58, "20 eV": 5.2, "30 eV": 8.68, "50 eV": 11.3, "70 eV": 11.6, "100 eV": 11.1, "200 eV": 8.54, "500 eV": 4.9, "1000 eV": 2.94}, "its_peak": {"eV": 67, "Å²": 11.6}, "BEB_rate_coefficient_for_Maxwellian_electrons_m³_per_s": {"kT = 2 eV": {"value": 8.6e-16, "with_the_methods'_highest_and_lowest_ionisation_energies": [7.5e-16, 8.6e-16]}, "kT = 3 eV": {"value": 4.5e-15, "with_the_methods'_highest_and_lowest_ionisation_energies": [4.1e-15, 4.5e-15]}, "kT = 5 eV": {"value": 2.2e-14, "with_the_methods'_highest_and_lowest_ionisation_energies": [2.1e-14, 2.2e-14]}, "kT = 10 eV": {"value": 9.3e-14, "with_the_methods'_highest_and_lowest_ionisation_energies": [9.1e-14, 9.3e-14]}}, "on_G₀W₀'s_levels": {"G₀W₀_levels_[binding_eV,kinetic_eV,electrons,make-up]": [[7.5, 15.9, 1, "46% Al 3p, 31% Al 3s"], [9.1, 38.4, 2, "76% N 2p"], [10.7, 28.6, 1, "59% C 2p"], [11.2, 30.7, 1, "54% C 2p"], [13.0, 28.8, 2, "40% C 2p, 30% H 1s"], [13.9, 25.6, 4, "58% C 2p, 37% H 1s"], [14.4, 36.5, 1, "45% N 2p, 33% C 2p"], [14.7, 31.5, 2, "43% C 2p, 29% N 2p"], [14.8, 27.0, 1, "54% C 2p, 29% H 1s"], [16.2, 30.5, 2, "42% N 2p, 29% C 2p"], [21.5, 39.3, 2, "34% H 1s, 30% C 2s"], [21.9, 32.8, 2, "52% C 2s, 39% H 1s"], [26.7, 47.6, 2, "48% N 2s"], [279.3, 435.5, 4, "99% C 1s", "DFT's"], [391.2, 601.4, 2, "100% N 1s", "DFT's"]], "BEB_cross_section_Å²": {"8 eV": 0.0952, "10 eV": 0.621, "12 eV": 1.37, "15 eV": 2.8, "20 eV": 5.73, "30 eV": 9.56, "50 eV": 12.3, "70 eV": 12.6, "100 eV": 12.0, "200 eV": 9.19, "500 eV": 5.25, "1000 eV": 3.15}, "its_peak": {"eV": 66, "Å²": 12.6}, "BEB_rate_coefficient_for_Maxwellian_electrons_m³_per_s": {"kT = 2 eV": 7.6e-16, "kT = 3 eV": 4.4e-15, "kT = 5 eV": 2.3e-14, "kT = 10 eV": 1e-13}, "agreement": "Its first level, at 7.51 eV, is 7% above ωB97M-V's vertical ionisation energy. Its peak is 9% above that on Hartree–Fock's levels, and its rate at kT = 3 eV is 1% below theirs."}, "in_ωB97M-V": {"dipole_moment_D": 0.61, "mean_polarisability_Å³": 11.3}, "atoms_in_ωB97X-D3(BJ)_Å": "Al 0.000 0.000 0.000; C -1.663 -0.286 -1.021; H -2.329 0.576 -0.896; H -2.208 -1.181 -0.715; H -1.433 -0.376 -2.089; C 0.667 2.417 -1.466; N 0.968 1.430 -0.437; H 1.442 2.456 -2.242; H 0.553 3.426 -1.052; H -0.274 2.159 -1.959; H 1.831 1.639 0.043", "run_times": ["ωB97X-D3(BJ) relaxations of a neutral species, with its vibrations, and its single points in four functionals and with spin–orbit coupling, and its ions at that structure, its Hartree–Fock orbitals and its dipole in small fields, in PySCF (11 atoms): 595 s on 4 vCPUs (AMD EPYC).", "ωB97X-D3(BJ) single points of a neutral and its cation, with the neutral's Hartree–Fock orbitals and G0W0 levels, in PySCF (11 atoms): 65 s on 4 vCPUs (Intel Xeon)."]}